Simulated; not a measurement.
{"formula": "V2GeN", "space_group": "R-3m", "property": "magnetic ground state among collinear orders", "method": {"name": "r²SCAN", "program": "dft", "known_error": "On metals of V to Ni other than oxides and halides in our tests, it told rightly whether a magnet has a net moment or is an antiferromagnet in 82 of 96, made strong magnets' net moments 14% too large on average, and gave moments to 13 of 22 that have no magnetic order. Its competing phases and elements may have used any of our builds. Put on one zero, their energies agreed within 0.13 meV per atom in nine of ten, but about one magnetic run in fifty ended in another state."}, "notes": ["The moments are spins alone, and a site's is that within a sphere whose radius is about 0.4 of its atom's shortest bond.", "Plain r²SCAN's moments in the antiferromagnetic metals that we tested were about right where the measured ones are large, but 1 to 2 μB too high where those are about 2 μB or less. Plain r²SCAN also gives moments, small or large, to many metals that have no magnetic order."], "caution": "Some of these results are doubtful; see the notes after them.", "structure": {"cell": {"a": 3.007, "c": 18.588}, "sites": [["V", "6c", 0, 0, 0.2229], ["Ge", "3a", 0, 0, 0], ["N", "3b", 0, 0, 0.5]], "relaxed_in": "r²SCAN", "starting_structure": "a calculated one from the Alexandria database"}, "values": {"magnetic_order": "antiferromagnetic", "kind_of_order_is_decided_in_this_method": true, "net_moment_μB_per_formula_unit": 0.0, "site_moments_μB": {"V": [1.2, -1.2], "Ge": [0.04, -0.04]}, "list_of_orders": [{"order": "the ground state's order (spins opposed in all of the V–V pairs at 2.72 Å, all at 4.05 Å and none at 4.46 Å)", "energy_meV_per_magnetic_atom": -133}, {"order": "spins opposed in 2/3 of the V–V pairs at 2.72 Å, none at 4.05 Å and 1/3 at 4.46 Å (0.8 μB on V)", "energy_meV_per_magnetic_atom": -16.7}, {"order": "spins opposed in all of the V–V pairs at 2.72 Å, all at 4.05 Å and all at 4.46 Å", "energy_meV_per_magnetic_atom": -13.5}, {"order": "parallel spins (0.5 μB on V)", "energy_meV_per_magnetic_atom": 0}]}, "ground_state": {"method": "r²SCAN", "program": "dft", "energy_above_hull_meV_per_atom": 67}, "notes_on_the_results": {"notes": ["By their coarse meshes of k-points, the list's energies can be several meV off.", "The crystal's relaxation began in space group C2/m with 4 atoms in the primitive cell, and ended within 0.03 Å of the higher symmetry of space group R-3m.", "Another structure of this formula, one from OQMD in space group P6_3/mmc, lies 19 meV per atom below the crystal.", "Spins are opposed in all of the V–V pairs at 2.72 Å and in none at 3.01 Å. The spins form (001) layers 2.1 to 4.1 Å apart, two up and two down. The pairs that N bridges at over 140° are V–N–V at 4.05 Å (180°), all opposed.", "This is the lowest state found from 20 collinear starts. The list's distances and energies, per V, are from rougher runs with fewer k-points, on one structure close to the final one. With the two compared states relaxed and with the full k-points, this state lies 110 meV per V below the state without moments. The list leaves out further states, from +1.2 up."]}}